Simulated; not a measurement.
{"formula": "SrScInBr6", "space_group": "P-31c", "property": "Bader charges", "method": {"name": "r²SCAN+rVV10, with Bader's analysis of the density", "program": "our DFT code", "known_error": "In our tests on over 100 crystals, our DFT code's and VASP's mean charges of an element differed by 0.01 e in the median, and by about 0.3 e at most, in perchlorates, where our DFT code's match a calculation with all the electrons."}, "notes": ["A Bader charge is not an oxidation state: in a salt it's usually smaller, and in an alloy it also counts how the atoms share the space.", "Our own script averages the atoms' charges, and gives any maximum of the density on a bond between two like atoms of a non-metal or metalloid to those atoms.", "The remaining notes are on the crystal's structure and ground state.", "The gap of a halide in r²SCAN+rVV10 is typically 25 to 35% too narrow, by our tests."], "values": {"mean_charges_e": {"Sr": 1.59, "Sc": 1.93, "In": 0.79, "Br": -0.72}, "mean_basin_volumes_Å3": {"Sr": 19.7, "Sc": 10.4, "In": 31.4, "Br": 41.2}}, "structure": {"cell": {"a": 7.455, "c": 13.092}, "sites": [["Sr", "2c", "1/3", "2/3", 0.25], ["Sc", "2d", "2/3", "1/3", 0.25], ["In", "2b", 0, 0, 0], ["Br", "12i", 0.0379, 0.3853, 0.6306]], "relaxed_in": "r²SCAN+rVV10", "starting_structure": "a calculated one from the Alexandria database"}, "ground_state": {"method": "r²SCAN+rVV10", "program": "our DFT code", "energy_above_hull_meV_per_atom": 49, "magnetic_order": "none"}, "run_times": {"this_property": ["Our DFT code, r²SCAN+rVV10 single point with Bader charges (18 atoms, 75 k-points): 8 s on 16 vCPUs (AMD EPYC)."]}}